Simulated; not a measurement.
{"formula": "Hf3Fe8Ge", "space_group": "R3m", "property": "Bader charges", "method": {"name": "r²SCAN, with Bader's analysis of the density", "program": "our DFT code", "known_error": "In our tests on over 100 crystals, our DFT code's and VASP's mean charges of an element differed by 0.01 e in the median, and by about 0.3 e at most, in perchlorates, where our DFT code's match a calculation with all the electrons."}, "notes": ["Sites are numbered by element in the order of the structure's list, and are given only where an element's atoms differ by 0.05 e or more.", "A Bader charge is not an oxidation state: in a salt it's usually smaller, and in an alloy it also counts how the atoms share the space.", "Our own script averages the atoms' charges, and gives any maximum of the density on a bond between two like atoms of a non-metal or metalloid to those atoms.", "Electrons between the atoms, as in an electride, count as an atom's unless the density has a maximum there.", "The values leave out spin–orbit coupling.", "The remaining notes are on the crystal's structure and ground state.", "r²SCAN puts the magnetic metals Cr, Fe and Co too low in energy beside many of their compounds, so one that has been made can seem unstable, most of all where that element is among its competing phases.", "r²SCAN can give a metal moments that are too large, or that the real one lacks, and can choose the wrong order."], "structure": {"cell": {"a": 4.928, "c": 24.026}, "sites": [["Hf", "3a", 0, 0, 0], ["Hf", "3a", 0, 0, 0.1273], ["Hf", "3a", 0, 0, 0.5065], ["Fe", "3a", 0, 0, 0.3145], ["Fe", "3a", 0, 0, 0.8149], ["Fe", "9b", 0.1664, 0.8336, 0.398], ["Fe", "9b", 0.1675, 0.8325, 0.8983], ["Ge", "3a", 0, 0, 0.6306]], "relaxed_in": "r²SCAN", "starting_structure": "a calculated one from the Alexandria database"}, "values": {"mean_charges_e": {"Hf": 1.38, "Fe": -0.45, "Ge": -0.52}, "charges_of_unlike_sites_e": {"Hf1": 1.41, "Hf2": 1.35, "Hf3": 1.38, "Fe1": -0.29, "Fe2": -0.58, "Fe3": -0.5, "Fe4": -0.42}, "mean_basin_volumes_Å3": {"Hf": 14.0, "Fe": 13.6, "Ge": 18.0}}, "ground_state": {"method": "r²SCAN", "program": "our DFT code", "energy_above_hull_meV_per_atom": 91, "magnetic_order": "ferrimagnetic"}, "run_times": {"this_property": ["Our DFT code, r²SCAN single point with Bader charges (12 atoms, 512 k-points, spin-polarised): 89 s on 16 vCPUs (AMD EPYC)."]}}